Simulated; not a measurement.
{"formula": "CsBe2Br5", "space_group": "C2", "property": "relaxed structure and formation energy", "method": {"name": "r²SCAN+rVV10", "program": "dft"}, "notes": ["A learned potential took the relaxation's first steps, and DFT finished it. No distortion of lower symmetry was looked for, except any that an order of spins or orbitals brings, so the crystal may be unstable against one.", "The hull is built from a list of measured and predicted phases of these elements, in the same method. Most of those were relaxed by a learned potential and then loosely by DFT, which in a few left the potential's cell as it was.", "A label such as Br1 counts that element's sites, in the structure's order.", "The formation energy is relative to bcc Cs, hcp Be and solid Br₂.", "Our list of phases has no other structure of this formula, so none was compared.", "The gap of a halide in r²SCAN+rVV10 is typically 25 to 35% too narrow, by our tests."], "values": {"formation_energy_eV_per_atom": -1.418, "energy_above_hull_meV_per_atom": 0, "cohesive_energy_eV_per_atom": 3.41, "band_gap_eV": 5.49, "gap_is_direct": true, "least_direct_gap_eV": 5.49, "density_g_per_cm3": 3.99, "volume_Å3_per_atom": 28.65, "magnetic_order": "none", "dimensions_of_bonding": 3, "is_polar": true, "nearest_neighbours_Å": {"Be–Br": 2.11, "Cs–Br": 3.68}, "neighbours": {"Cs": "12 Br at 3.68 to 4.31 Å and 2 Be at 4.29 Å [CsBr₁₂ cuboctahedron; 2 more Br at 4.87 Å]", "Be": "4 Br (1 at 2.11, 1 at 2.20 and 2 at 2.23 Å) [BeBr₄ tetrahedron, angles 105 to 115°]", "Br1": "2 Be at 2.23 Å (111° apart) and 2 Cs at 3.82 Å", "Br2": "1 Be at 2.11 Å and 3 Cs (2 at 3.68 and 1 at 3.71 Å)", "Br3": "2 Be at 2.20 and 2.23 Å (114° apart) and 2 Cs at 3.94 and 4.31 Å"}, "shortest_distances_of_other_pairs_Å": {"Be–Be": 3.68}, "lowest_mixture_of_other_formulas": [{"formula": "CsBeBr3", "space_group": "C2/m", "share_of_atoms": 0.625, "formation_energy_eV_per_atom": -1.577, "structure_is_by_analogy": true}, {"formula": "BeBr2", "space_group": "Ibam", "share_of_atoms": 0.375, "formation_energy_eV_per_atom": -1.137, "structure_is_from": "the Materials Project"}], "energy_above_that_mixture_meV_per_atom": -6}, "structure": {"cell": {"a": 11.143, "b": 5.513, "c": 7.593, "beta": 100.72}, "sites": [["Cs", "2a", 0, 0, 0], ["Be", "4c", 0.1655, 0.6864, 0.587], ["Br", "2b", 0, 0.916, 0.5], ["Br", "4c", 0.1653, 0.501, 0.8302], ["Br", "4c", 0.1801, 0.4509, 0.3575]], "relaxed_in": "r²SCAN+rVV10", "before_relaxation": {"source": "a guess, made by putting other elements into another crystal's structure, and relaxing or resizing it with learned potentials", "space_group": "C2", "cell": {"a": 11.134, "b": 5.72, "c": 7.729, "beta": 98.27}, "sites": [["Cs", "2a", 0, 0, 0], ["Be", "4c", 0.1658, 0.6652, 0.5883], ["Br", "2b", 0, 0.8791, 0.5], ["Br", "4c", 0.165, 0.4988, 0.8323], ["Br", "4c", 0.1839, 0.4279, 0.3686]]}}, "notes_on_the_results": {"notes": ["Through its 4 Br, Be shares corners with 3 Be (Be–Br–Be 111 to 114°). That count leaves out Cs.", "No moments survive from a start with parallel spins.", "The band gap is direct, at Γ."], "on_the_method": {"known_error": "On compounds with a large volume per atom in our tests, it missed measured formation enthalpies by 0.06 eV per atom and volumes by 1.7% on average. Its competing phases and elements may have used any of our builds. Put on one zero, their energies agreed within 0.13 meV per atom in nine of ten, but about one magnetic run in fifty ended in another state."}}, "run_times": {"relaxation_and_ground_state": ["The learned potential PET-MAD, first guess at the structure, which DFT may not use (8 atoms): 14 s on 4 vCPUs (AMD EPYC).", "r²SCAN+rVV10 single point, 2 runs (8 atoms): 13 s (36 k-points, spin-polarised) and 23 s (192 k-points) on 4 vCPUs (Intel Xeon).", "r²SCAN+rVV10 relaxation (8 atoms, 36 k-points, 6 steps): 17 s on 4 vCPUs (Intel Xeon).", "r²SCAN+rVV10 single point with band energies (8 atoms, 36 k-points, bands at 87 k-points): 10 s on 16 vCPUs (Intel Xeon).", "r²SCAN+rVV10 single point with band energies, 2 runs (8 atoms, 36 k-points): 10 s (bands at 15 k-points) and 16 s (bands at 27 k-points) on 4 vCPUs (Intel Xeon).", "Together these used 8.9 vCPU-minutes."]}}